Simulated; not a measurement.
{"formula": "TiB", "space_group": "Pnma", "property": "relaxed structure and ground state", "method": {"name": "SCAN", "program": "VASP 6.6.1", "in_general": "The crystal is relaxed with density functional theory in VASP, a plane-wave PAW code, using SCAN, a meta-GGA functional, with spin. DFT starts from a learned potential's guess (PET-MAD or PET-OMat) where that lies near the starting structure, and from the starting structure too where the guess goes far. A few collinear magnetic orders are tried wherever a moment survives, and the relaxation keeps the starting symmetry unless such an order lowers it. All this is at 0 K, for perfectly ordered crystals, without zero-point energy, spin–orbit coupling, a Hubbard U or long-range dispersion forces. VASP gives the energies, forces and stresses, and our own optimiser moves the atoms and the cell, with the stress corrected for the finite cutoff."}, "structure": {"cell": {"a": 6.095, "b": 3.042, "c": 4.548}, "sites": [["Ti", "4c", 0.1774, 0.25, 0.1222], ["B", "4c", 0.0302, 0.25, 0.5995]], "relaxed_in": "SCAN", "starting_structure": "a measured one from the Crystallography Open Database", "before_relaxation": {"space_group": "Pnma", "cell": {"a": 6.12, "b": 3.06, "c": 4.56}, "sites": [["Ti", "4c", 0.177, 0.25, 0.123], ["B", "4c", 0.029, 0.25, 0.603]]}}, "values": {"volume_Å3_per_atom": 10.54, "density_g_per_cm3": 4.62, "formation_energy_eV_per_atom": -0.874, "band_gap_eV": 0.0, "magnetic_order": "none"}, "measured": ["Measured at an unlisted temperature: a = 6.120 Å, b = 3.060 Å and c = 4.560 Å (Wyckoff, Crystal Structures, volume 1, 1963; COD 9008946). The relaxed volume is 1.2% smaller. In the measured cell, the relaxed fractional coordinates put every atom within 0.02 Å of its measured place."], "notes_on_the_results": {"notes": ["Relaxed TiB: space group Pnma, 8 atoms in the primitive cell, 10.54 Å³ per atom, 4.62 g/cm³", "Neighbours: Ti has 7 B (5 at 2.35, 1 at 2.37 and 1 at 2.54 Å) and 10 Ti at 2.87 to 3.26 Å. B has 2 B at 1.81 Å (115° apart) and 7 Ti (5 at 2.35, 1 at 2.37 and 1 at 2.54 Å).", "Formation energy: −0.874 eV per atom, from ω-Ti (space group P6/mmm, ferrimagnetic in SCAN, unlike the real metal; SCAN puts this form 27 meV per atom lower than hcp Ti) and α-rhombohedral B (space group R-3m).", "Magnetism: no moments. No lower state came from starting with parallel spins.", "Band gap (SCAN): none, so it is a metal. The density of states at the Fermi level, averaged over about 0.1 eV, is 0.45 per eV per atom."]}, "run_times": {"this_calculation": ["VASP, SCAN single point, 4 runs (8 atoms): from 72 s (280 k-points, light settings) to 2.7 min (280 k-points, spin-polarised, light settings) on 4 vCPUs (AMD EPYC), summing to 7.6 min.", "The learned potential PET-OMat, finite-difference Hessian to precondition DFT's relaxation, 2 runs (8 atoms): 9 s each on 4 vCPUs.", "VASP, SCAN relaxation, 2 runs (8 atoms, 3 steps): 2.2 min (240 k-points) and 2.5 min (540 k-points) on 16 vCPUs (AMD EPYC).", "VASP, SCAN single point with band energies (8 atoms, 540 k-points, bands at 212 k-points): 2.6 min on 16 vCPUs (AMD EPYC).", "Together these used 2.5 vCPU-hours."]}}